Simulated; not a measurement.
{"title": "A matched pair for the selective deposition of Mo: MoCl₅, with no inhibitor, on hydroxylated SiGe and on SiO₂", "precursor": "MoCl₅ [molybdenum pentachloride]", "co-reactant": "H₂ [hydrogen]", "series": ["Selective deposition: MoCl₅ [molybdenum pentachloride], with no inhibitor, on two surfaces. The first is each member in turn, and the second is amorphous SiO₂ with 4.1 OH per nm²", "Selective deposition: each precursor, with no inhibitor, on two surfaces. The first is Si₀.₅Ge₀.₅(100), with OH on each dimer's Si and H on its Ge, on alternate sides of the row, and the second is amorphous SiO₂ with 4.1 OH per nm²"], "method": "Plane-wave PAW DFT, on periodic slabs. Learned potentials quenched any glass and proposed the poses and paths, and r²SCAN+rVV10 refined the lowest, so it gives the structures, bond lengths and charges. The other functionals' energies are single points on those structures, with hybrids only where the slab has a gap. A lower pose or path may exist, and only a few sorts of first reaction were searched.", "known_errors": "Such calculations failed our test of whether they predict a measured selectivity. A kinetic rule, which we fixed beforehand, turned their energies into a call of growth on one surface, on the other, or with no selectivity. It was right for 22 of 50 published cases (44%), where always saying “no selectivity” is right for 25. Of the 25 selective cases it got 6 and had 3 backwards, and it called 9 of the other 25 selective. Where all the functionals agreed it was right for 19 of 38. On 24 further cases it got 11, as does that same guess. This tests the slabs, the energies and that rule together, and says nothing of any one energy's accuracy. The simpler comparisons of rates that are given here weren't tested themselves, and neither they nor the methods' agreement should be read as a forecast of whether or where a film grows. Each surface is one small, ideal patch, which is taken to stay as it is. A rate is that of the most reactive site that was found, however scarce, so a face with few such sites can seem as reactive as one with many. Steps, grain boundaries, dirt, later reactions, the precursor's decomposition in the gas and the growth of nuclei are left out, so a ratio of first steps' rates isn't a film's selectivity. This method's transition states missed our check against measurements: r²SCAN+rVV10 put 18 of 19, mostly of small molecules on silicon and metals, lower against the gas than experiments do, and was off by 0.38 eV on average (76% of their mean size, or 3.7 decades in a rate at 250 °C), and rev-vdW-DF2 by 0.30 eV (59%). A second check judged r²SCAN+rVV10's mean errors by pass marks that we fixed beforehand. Its measurements are mostly of small molecules, and its desorptions mostly of weakly bound ones, near 200 K. The 55 free-energy barriers to desorption from metals were 22% off, mostly too high, which passes, but is no better than guessing one value for all (rev-vdW-DF2 was 30% off, mostly too low, and misses). Without Au and Ag r²SCAN+rVV10's error is 32%, which would miss. The 31 on bare oxides and graphite were 18% off, which passes (rev-vdW-DF2 was 29% off, and misses). The 20 prefactors of desorption were 1.5 decades off, mostly too high, which only just passes, but is no better than guessing one value for all. The 16 free-energy barriers to a first reaction on metals were 26% off, mostly too low, which misses (rev-vdW-DF2 was 26% off, mostly too low, and misses). The 14 free-energy barriers to a layer's decomposition on metals were 51% off, mostly too high, which misses, and is no better than guessing one value for all (rev-vdW-DF2 was 50% off, and misses). The worst was four times too high, in a perfect layer that left its fragments no free site, and 3 more layers gave no value. The 10 chances that a precursor reacts at a collision were 4.2 decades off, too high in 8, which misses, and is no better than guessing one value for all (rev-vdW-DF2 was 4.0 decades off, too high in 8, and misses). About half of those references are our estimates from the dose that saturates a face, whereas the calculation is for its best site. The 12 chances that H₂ or CH₄ reacts at a collision with a metal were 1.6 decades off, too high in 12, which passes (rev-vdW-DF2 was 1.0 decades off, too high in 10, and passes). The 43 full layers' densities were 27% off, which misses. On metals the outcome was right for 42 of 43 molecules that react on heating, and 18 of 27 that leave whole, which misses. Another 5 of its slowest cases hadn't ended. No rate was checked for a precursor of Mo, Ru or Hf, on a native oxide, or for any precursor on a layer. The SiO₂ slab isn't in its lowest form. The values here count from the slab as it was prepared, unless they say otherwise.", "definitions": "Energies are electronic ones, in eV, with no zero-point term. A binding energy, a top and a reaction energy count from the surface and the molecule apart, and are negative where they lie lower. A reaction's top is its highest saddle, or what stands in for one, and its products may lie higher still. Its barrier is that top above the whole molecule's bound state, as it's given. No barrier was searched between that state and the gas or a path's start, so the desorption barrier is taken as the binding's size. A reaction's values are those of the site where its path was followed, and its product may lie lower at another. A table of the fastest reaction's rates takes each method's own fastest at each temperature. A star marks what is bound to the surface, and ·H a molecule or ligand that has taken up a hydrogen.", "rates": {"about": "Rates are by transition-state theory, from each named method's energies on r²SCAN+rVV10's structures, with a value for each temperature. The spread is the range of the methods' logarithms. rev-vdW-DF2 and optB88-vdW are close kin, so their agreement shows little. Gases are ideal, with their translation, rigid rotation, symmetry number and spin. Calculated vibrations are r²SCAN+rVV10's harmonic ones, of the whole molecule and of the surface's light atoms that it engages. A small imaginary one counts as real, and any under 50 cm⁻¹ is raised to that. Estimated vibrations come from a rule of ours, which turns a gas's rigid motions into soft vibrations and is fitted to calculated ones, so their prefactors are only typical ones. On 919 calculated states, most of them outside that fit, it misses the free energy's thermal part by 12% on average (about 13-fold in a rate at 280 °C), and by far more with bulky ligands, so it's shifted to match a like calculated state where there is one. Where H₂ meets a precursor's fragment, the estimate for a top or an added product is instead the median of the like calculated ones, which misses those by 7% on average. Every site is taken to cover 0.2 nm², to match the calculated one, to ignore its neighbours and to trap each molecule that strikes it while it's empty. Desorption follows from that by detailed balance. “At once” marks a constant over kT/h, about 10¹³ s⁻¹, where this theory fails and no spread is given. A reaction's rate is how fast an unreacted site is converted for good, if that were its only reaction. A product can fall back until its by-product leaves, or until a further step uses it up, which is assumed to take a second. Only the time that a site spends unreacted is counted, so a rate can exceed that step's. The rate includes the wait for a molecule, so it can't exceed the collisions, and methods that all reach that limit may still differ on the barrier. Tunnelling, other conformers and a weakly bound molecule's free gliding are left out, so the spread isn't the whole error. These are single steps on an ideal face, and not rates of growth.", "celsius": [250, 400, 550], "pressures_Pa": {"precursor": 10, "co-reactant": 100}}, "surfaces": {"hydroxylated SiGe": {"is": "Si₀.₅Ge₀.₅(100), with OH on each dimer's Si and H on its Ge, on alternate sides of the row", "note": "The alloy is one random arrangement, with each layer half Ge and every dimer Si–Ge, whereas Ge gathers at a real face.", "slab's_band_edges_from_the_vacuum_eV": {"r²SCAN+rVV10": {"highest_filled": -4.72, "lowest_empty": -3.24}, "HSE06-D3(BJ)": {"highest_filled": -4.98, "lowest_empty": -3.09}}}, "SiO₂": {"is": "amorphous SiO₂ with 4.1 OH per nm²", "note": "This is one patch of 1.5 nm² of one glass, whose sites differ from each other and from other patches'. It has strained small rings, and hollows about 5 Å deep.", "slab's_band_edges_from_the_vacuum_eV": {"r²SCAN+rVV10": {"highest_filled": -8.15, "lowest_empty": -1.93}, "HSE06-D3(BJ)": {"highest_filled": -9.09, "lowest_empty": -1.75}}}}, "precursor_on_the_clean_surfaces": {"hydroxylated SiGe": {"cell": "1.22 nm², 84 atoms before the gas, 2×2 k-points and 540 eV", "whole_molecule": {"held_by": "1 bond between its Mo and the face's H and 4 hydrogen bonds between its Cl and the face's H", "shortest_distances_Å": {"its Mo to the face's H": 1.96, "its Cl to the face's H": 2.18}, "its_most_stretched_bond": "Mo–Cl, by 5%", "binding_energy_eV": {"r²SCAN+rVV10": -1.66, "rev-vdW-DF2": -1.45, "optB88-vdW": -1.69, "HSE06-D3(BJ)": -1.77, "spread": "0.32 eV (19%)"}, "vibrations": "calculated", "desorption": {"log10_prefactor_per_second_at_400_C": 17.1, "log10_rate_constant_per_second": {"r²SCAN+rVV10": [2.3, 5.6, 7.7], "rev-vdW-DF2": [4.3, 7.2, 8.9], "optB88-vdW": [2.0, 5.4, 7.5], "HSE06-D3(BJ)": [1.2, 4.8, 7.0], "spread": [3.1, 2.4, 1.9]}}}, "fastest_reaction_by_r²SCAN+rVV10_at_400_C": {"equation": "O–H* + MoCl₅ → O–MoCl₄* + HCl", "sort": "exchange of its Cl with the face's O–H", "lengths_at_its_top_Å": {"O–H, parting": 1.41, "H–Cl, forming": 1.43, "Mo–O, forming": 2.03}, "barrier_eV": {"r²SCAN+rVV10": 0.67, "rev-vdW-DF2": 0.65, "optB88-vdW": 0.69, "HSE06-D3(BJ)": 0.65, "spread": "0.04 eV (6%)"}, "top_eV": {"r²SCAN+rVV10": -0.99, "rev-vdW-DF2": -0.8, "optB88-vdW": -1.0, "HSE06-D3(BJ)": -1.12, "spread": "0.32 eV (32%)"}, "reaction_energy_with_the_by_product_in_the_gas_eV": {"r²SCAN+rVV10": -0.87, "rev-vdW-DF2": -0.83, "optB88-vdW": -0.95, "HSE06-D3(BJ)": -1.08, "spread": "0.25 eV (29%)"}, "desorption_barrier_of_the_by_product_eV": {"r²SCAN+rVV10": 0.36, "rev-vdW-DF2": 0.31, "optB88-vdW": 0.37, "HSE06-D3(BJ)": 0.3, "spread": "0.07 eV (19%)"}, "vibrations": "calculated", "log10_prefactor_per_second_at_400_C": 12.3}, "log10_rate_of_the_fastest_reaction_per_site_per_second": {"r²SCAN+rVV10": [4.1, 4.1, 4.0], "rev-vdW-DF2": [4.1, 4.1, 3.8], "optB88-vdW": [4.1, 4.1, 4.0], "HSE06-D3(BJ)": [4.1, 4.1, 4.0], "spread": [0.0, 0.0, 0.2]}, "other_reactions": [{"equation": "Ge–H* + MoCl₅ → Ge–MoCl₄* + HCl", "doubts": ["Some of these results are doubtful; see the notes after them."], "r²SCAN+rVV10": {"top_eV": -0.82, "reaction_energy_with_the_by_product_in_the_gas_eV": -1.16}, "notes_on_the_results": {"doubts": ["Its saddle is DFT's version of a proposed path's top, and wasn't joined to the reactants and the product, so a higher one may lie on the way."]}}, {"equation": "MoCl₅ → MoCl₄* + Cl*, opening one of the face's Si–Ge bonds", "doubts": ["Some of these results are doubtful; see the notes after them."], "r²SCAN+rVV10": {"top_eV": -0.6, "reaction_energy_eV": -1.99}, "notes_on_the_results": {"doubts": ["At 400 °C its product mostly falls back.", "Its reaction energy is that of a lower form of the product, to which no way was calculated."]}}]}, "SiO₂": {"cell": "1.45 nm², 101 atoms before the gas, 1×1 k-points and 540 eV", "whole_molecule": {"held_by": "1 bond between its Mo and the face's O and 1 hydrogen bond between its Cl and the face's H", "shortest_distances_Å": {"its Mo to the face's O": 2.28, "its Cl to the face's H": 2.11}, "bader_charge_of_the_bound_molecule_e": -0.04, "binding_energy_eV": {"r²SCAN+rVV10": -1.08, "rev-vdW-DF2": -0.9, "optB88-vdW": -1.18, "HSE06-D3(BJ)": -1.15, "spread": "0.28 eV (26%)"}, "vibrations": "calculated", "desorption": {"log10_prefactor_per_second_at_400_C": 17.6, "log10_rate_constant_per_second": {"r²SCAN+rVV10": [8.3, 10.4, 11.7], "rev-vdW-DF2": [10.0, 11.7, 12.8], "optB88-vdW": [7.4, 9.7, 11.1], "HSE06-D3(BJ)": [7.6, 9.9, 11.3], "spread": [2.6, 2.0, 1.7]}}}, "fastest_reaction_by_r²SCAN+rVV10_at_400_C": {"equation": "O–H* + MoCl₅ → O–MoCl₄* + HCl", "doubts": ["Some of these results are doubtful; see the notes after them."], "sort": "exchange of its Cl with the face's O–H", "lengths_at_its_top_Å": {"O–H, parting": 1.83, "H–Cl, forming": 1.31, "Mo–O, forming": 1.96}, "barrier_eV": {"r²SCAN+rVV10": 0.66, "rev-vdW-DF2": 0.6, "optB88-vdW": 0.56, "HSE06-D3(BJ)": 0.64, "spread": "0.10 eV (15%)"}, "reaction_energy_with_the_by_product_in_the_gas_eV": {"r²SCAN+rVV10": -0.2, "rev-vdW-DF2": -0.15, "optB88-vdW": -0.4, "HSE06-D3(BJ)": -0.35, "spread": "0.25 eV (125%)"}, "the_same_with_the_product_settled_to_a_lower_form_which_the_rates_do_not_use_eV": {"r²SCAN+rVV10": -0.67, "rev-vdW-DF2": -0.5, "optB88-vdW": -0.65, "HSE06-D3(BJ)": -0.72, "spread": "0.22 eV (33%)"}, "desorption_barrier_of_the_by_product_eV": {"r²SCAN+rVV10": 0.34, "rev-vdW-DF2": 0.31, "optB88-vdW": 0.4, "HSE06-D3(BJ)": 0.37, "spread": "0.09 eV (26%)"}, "vibrations": "calculated", "log10_prefactor_per_second_at_400_C": 13.3, "notes_on_the_results": {"doubts": ["Another proposed path, which might be lower, came to nothing in DFT."]}}, "log10_rate_of_the_fastest_reaction_per_site_per_second": {"r²SCAN+rVV10": [3.1, 2.3, 1.8], "rev-vdW-DF2": [2.2, 1.6, 1.2], "optB88-vdW": [4.1, 3.7, 3.1], "HSE06-D3(BJ)": [3.8, 3.0, 2.4], "spread": [1.9, 2.1, 1.9]}, "other_reactions": [{"equation": "MoCl₅ → MoCl₄* + Cl*", "no_result": "DFT followed it, but its top, its product or its rate was unsound, so its values are left out. As calculated it wasn't clearly faster than those that are given, though it might be."}]}}, "comparison": {"about": "These are calculated steps on ideal slabs, and no forecast of whether or where a film grows, even where the methods agree. A rule that we built on such steps called 22 of 50 published cases of selective deposition rightly (44%), where always saying “no selectivity” gets 25. What follows comes from the same states as the rates above. The precursor's uptake is how often an empty site gains it for at least a second. Where the bound molecule stays that long, every collision is assumed to count, less any that a calculated saddle before that state turns back. Otherwise it's the collisions times the chance of its likeliest reaction that leaves its central atom there. It has a range where a product can fall back or carry that atom off, or where the whole molecule, if it ignored its neighbours, would fill most sites but leaves within a second, as the further step that uses that state up takes a second or no time. Where r²SCAN+rVV10 has a by-product leave within that second, its calculated exit is the further step, and gives no range.", "log10_of_the_precursor's_uptake_on_hydroxylated SiGe_over_that_on_SiO₂": {"r²SCAN+rVV10": [1.0, 1.8, 2.2], "rev-vdW-DF2": [2.0, 2.5, 2.6], "optB88-vdW": [0.0, 0.4, 1.0], "HSE06-D3(BJ)": [0.3, 1.1, 1.6], "spread": [2.0, 2.1, 1.6]}, "at_400_C": "By r²SCAN+rVV10, on hydroxylated SiGe the precursor is taken up by reacting (O–H* + MoCl₅ → O–MoCl₄* + HCl), at about 10^4 s⁻¹. On SiO₂ the precursor is taken up by reacting (O–H* + MoCl₅ → O–MoCl₄* + HCl), at about 10^2 s⁻¹. On SiO₂ that reaction may have an easier way than the one that is given, so the rate may be too low. Its calculated uptake is at least tenfold faster on hydroxylated SiGe by r²SCAN+rVV10, rev-vdW-DF2 and HSE06-D3(BJ), but within tenfold on the two by optB88-vdW. It's over 1 s⁻¹ on both by all 4 methods."}, "run_times": {"about": "Measured hours of all the calculations that this pair draws on, most of which other records share. A card is a GPU.", "programs": ["dft", "dft", "PET-MAD-S 1.6.0", "simple-dftd3 1.7"], "r²SCAN+rVV10": {"core_hours": 847.12}, "rev-vdW-DF2": {"core_hours": 26.84}, "optB88-vdW": {"core_hours": 18.54}, "HSE06-D3(BJ)": {"core_hours": 153.02, "card_hours": 0.06}, "ωB97M-V": {"core_hours": 2.57}, "searches, and other runs": {"core_hours": 143.41, "card_hours": 0.15}}}